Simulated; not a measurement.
{"material": "amorphous SiO₂/largely crystalline HfO₂ with an oxide layer of 50% Cs and 50% Gd", "family": "dipole layers between amorphous silica and largely crystalline hafnia", "design": {"dopant": "Gd", "codopant": "Cs", "share": 50}, "added_cations_1e14_per_cm2": {"Cs": 3.63, "Gd": 3.63}, "method": "Learned potentials made this structure. NEP89 quenched the two films, and PET-MAD relaxed them, and then, with every mass set to 25 u, melted the middle of the stack at 5000 K, held it at 3200 K for 4.5 ps, cooled it to 1400 K in 9 ps and then to 100 K, and relaxed it. r²SCAN in VASP at 420 eV (PAW, Γ point, dipole correction) then relaxed it for up to 12 steps, towards 0.12 eV/Å. Atoms tagged 0 stayed where the potentials put them, and those tagged 2 moved as one body. A threshold shift is the vacuum step of a blank, which is the same stack with a layer of HfO₂, less this stack's. The learned potential is poor for open 4f shells, so it melted Y in place of Gd, and only the DFT relaxation tells the two apart. There Gd is trivalent, with its 4f electrons held in the core, so their levels are left out of the gap. Our DFT code has no PAW file of Eu, Gd or Yb with 4f in the core, so VASP calculated these cells. The undoped ones are our DFT code's.", "check_against_measurements": "This method missed its check: for six elements, differences between mean shifts were 0.32 V off, where 0.25 was allowed and predicting no change gives 0.44. That supports a large change's direction, and not its size. The other quantities are unchecked. No measured shift was compared for Cs. Measured with Gd alone, in other stacks: about −0.35 V from a cap of unknown dose, though +0.11 V without the gate's silicon overlayer (Caraveo-Frescas et al., Applied Physics Letters, 2012).", "limits": "There is no silicon channel, gate metal or fixed charge, and the layer was put at the interface by hand. The potentials have no explicit long-range electrostatics. PET-MAD's energies favour large dipoles more than r²SCAN's do, so it probably exaggerates differences between layers. The slab's free faces can set its gap. The melt's height is fixed by an assumed volume for each oxide, which the added thickness mostly repeats.", "note": "This is one small glass. Its step scatters from glass to glass by 0.6 to 1.2 V, depending on the layer, so only the mean of many is a prediction. A state's shares are of its weight inside VASP's PAW spheres, and another division would give other shares.", "zero_of_the_shifts": "The blank only adds HfO₂ to HfO₂, which should shift nothing, yet its vacuum step lies 0.26 ± 0.05 V from that of the stack with no layer, for an unknown cause. So the zero of these shifts is unsure by about that much, and those from the blank were mostly more negative than the measured ones.", "threshold_shift_of_all_cells_V": {"mean": -1.103, "standard_error": 0.09, "cells": 126, "mean_from_the_stack_with_no_layer": -0.842}, "r2SCAN": {"vacuum_step_hafnia_less_silica_eV": -0.093, "slab_gap_eV": 4.117, "highest_filled_state_shares": {"O": 0.94, "Si": 0.0, "Hf": 0.06, "Gd": 0.0, "Cs": 0.0}, "lowest_empty_state_shares": {"O": 0.29, "Si": 0.26, "Hf": 0.41, "Gd": 0.03, "Cs": 0.01}, "threshold_shift_V": -1.173, "largest_force_left_eV_per_angstrom": 0.135, "dopants": {"Cs": {"effective_coordination_number": 7.29, "oxygen_bond_angstrom": 3.143, "share_of_its_oxygens_on_Si": 0.53, "share_of_its_oxygens_on_Hf": 0.53}, "Gd": {"effective_coordination_number": 4.95, "oxygen_bond_angstrom": 2.248, "share_of_its_oxygens_on_Si": 0.65, "share_of_its_oxygens_on_Hf": 0.47}}, "Si_O_Si_bridges": 42, "oxygens_on_one_Si": 12, "O_O_bonds": 0}, "structure_from_the_learned_potentials": {"cell_angstrom": [10.5, 10.5, 30.0], "elements": "O O Si O O O O O O Si Si O Si Si Si O O O Si O O O Si O O O Si Si O O Si O O O Si O Si O O Si O O O O O Si O Si O Si Si O O Si Si Si O O O O O Si O O O O Si Si O O O O Hf O O Hf Hf O O Hf O O O Hf O O O O O O O O O Hf O O O Hf Hf O O Hf O Hf O O Hf O Hf O Hf O O O Hf O Hf Hf O O O O O Hf Hf O Hf Hf Hf Hf O O O O O O Hf O O O O Hf O O O Gd Cs Gd O O O O Gd O Cs O Cs O Gd Cs", "tags": "0111101110000010111110111110000101101110001000100110001101101110110101012112212111112221121122221122211112222121211112222211211211111122112222221111111111111111", "positions_angstrom": [[4.499, 5.243, 8.108], [2.161, 2.845, 9.681], [3.281, 5.006, 12.196], [9.796, 8.628, 12.435], [3.527, 7.965, 11.926], [5.368, 9.921, 7.937], [7.176, 4.497, 13.173], [1.036, 8.162, 10.629], [8.615, 6.46, 14.11], [0.792, 3.009, 8.758], [7.914, 2.068, 6.484], [8.447, 5.785, 8.617], [2.76, 0.124, 5.743], [0.438, 2.083, 5.973], [8.91, 6.502, 10.034], [2.792, 8.955, 5.33], [1.875, 5.756, 11.842], [10.39, 5.882, 10.246], [10.024, 5.734, 14.672], [6.384, 7.141, 13.466], [10.125, 4.237, 14.157], [0.823, 3.657, 5.589], [4.342, 8.579, 10.721], [6.126, 1.081, 9.912], [9.02, 8.118, 9.927], [9.083, 1.886, 12.138], [2.542, 2.278, 11.174], [3.788, 9.513, 8.131], [1.086, 4.467, 8.039], [6.609, 2.054, 5.479], [2.963, 7.455, 6.161], [4.957, 7.364, 9.784], [4.731, 3.863, 5.853], [4.261, 5.104, 10.835], [4.054, 6.019, 9.492], [4.02, 1.155, 5.325], [1.344, 6.558, 10.555], [0.625, 6.806, 14.074], [5.42, 9.606, 11.405], [8.201, 5.135, 7.16], [9.337, 1.757, 5.731], [6.716, 5.608, 6.591], [10.035, 10.478, 10.491], [8.079, 3.522, 7.188], [2.84, 0.066, 7.363], [6.01, 0.874, 8.353], [7.987, 6.218, 11.367], [5.057, 2.26, 6.011], [9.622, 5.495, 6.39], [10.188, 1.511, 11.071], [5.329, 0.733, 11.288], [3.342, 8.028, 7.638], [1.396, 0.926, 5.283], [5.08, 5.308, 6.578], [2.193, 10.08, 14.99], [7.477, 6.047, 12.955], [7.493, 1.018, 7.674], [3.804, 1.267, 11.119], [3.885, 5.571, 13.565], [1.676, 6.366, 6.178], [2.469, 6.354, 9.413], [0.189, 8.356, 13.777], [10.096, 2.61, 9.801], [4.261, 6.503, 5.78], [3.477, 9.512, 9.704], [1.195, 1.553, 11.697], [0.707, 5.04, 6.527], [10.112, 8.917, 10.856], [0.707, 1.94, 7.555], [2.963, 3.407, 12.266], [5.08, 1.998, 7.624], [6.049, 1.458, 12.497], [9.045, 4.684, 23.178], [5.565, 10.04, 21.086], [5.303, 0.89, 16.773], [3.794, 2.097, 24.283], [7.294, 2.098, 24.285], [2.239, 4.647, 21.071], [5.543, 6.046, 24.658], [4.574, 9.577, 16.954], [9.747, 8.82, 14.987], [3.81, 9.89, 18.731], [8.947, 0.003, 21.011], [9.748, 6.611, 18.08], [0.29, 8.821, 22.902], [9.046, 3.242, 24.707], [3.793, 8.82, 22.899], [0.564, 7.999, 17.844], [8.634, 7.319, 19.724], [3.798, 6.098, 22.7], [6.988, 10.294, 18.797], [10.17, 2.516, 20.003], [7.288, 8.819, 22.9], [9.038, 9.933, 23.185], [7.292, 6.1, 22.7], [9.039, 0.798, 24.657], [8.987, 4.738, 21.068], [0.381, 4.211, 20.677], [5.541, 9.936, 23.188], [7.298, 3.57, 22.892], [2.043, 3.239, 24.701], [0.296, 0.614, 20.437], [5.173, 1.93, 20.323], [7.293, 1.335, 17.082], [7.494, 2.238, 19.042], [0.294, 6.1, 22.698], [5.546, 4.686, 23.176], [5.542, 0.801, 24.664], [0.29, 7.343, 24.288], [5.898, 8.114, 17.093], [3.792, 7.344, 24.288], [8.278, 10.351, 16.337], [9.038, 8.488, 24.712], [5.615, 4.666, 21.008], [8.925, 3.499, 18.551], [3.814, 4.268, 18.543], [7.215, 5.818, 20.511], [0.292, 2.097, 24.282], [2.042, 6.044, 24.654], [3.796, 3.568, 22.89], [2.042, 0.798, 24.655], [0.29, 0.849, 22.698], [6.005, 7.219, 19.846], [7.002, 0.858, 20.543], [7.288, 7.344, 24.289], [7.804, 5.124, 18.587], [10.149, 9.572, 16.978], [2.042, 9.931, 23.183], [7.141, 8.332, 18.724], [3.926, 3.594, 20.255], [5.597, 9.464, 14.781], [8.469, 7.931, 17.185], [1.945, 10.018, 21.03], [3.136, 8.889, 15.694], [3.8, 0.849, 22.701], [2.042, 8.487, 24.711], [3.729, 0.427, 20.443], [0.123, 4.872, 18.84], [7.289, 0.85, 22.701], [0.294, 3.569, 22.888], [5.539, 8.491, 24.717], [2.046, 4.683, 23.176], [9.042, 6.046, 24.656], [5.544, 3.244, 24.703], [1.092, 0.067, 16.051], [8.443, 2.912, 13.896], [1.725, 3.076, 16.461], [5.233, 1.081, 14.442], [10.363, 0.157, 18.605], [8.914, 2.696, 16.823], [3.108, 0.812, 14.573], [1.544, 9.255, 13.732], [7.517, 8.425, 15.179], [6.879, 2.229, 15.285], [5.594, 4.931, 16.454], [2.469, 2.002, 20.183], [6.966, 3.675, 10.333], [9.944, 5.73, 16.283], [4.251, 7.71, 13.838], [3.019, 7.248, 19.914]]}, "structure_after_r2SCAN": {"cell_angstrom": [10.5, 10.5, 30.0], "elements": "O O Si O O O O O O Si Si O Si Si Si O O O Si O O O Si O O O Si Si O O Si O O O Si O Si O O Si O O O O O Si O Si O Si Si O O Si Si Si O O O O O Si O O O O Si Si O O O O Hf O O Hf Hf O O Hf O O O Hf O O O O O O O O O Hf O O O Hf Hf O O Hf O Hf O O Hf O Hf O Hf O O O Hf O Hf Hf O O O O O Hf Hf O Hf Hf Hf Hf O O O O O O Hf O O O O Hf O O O Gd Cs Gd O O O O Gd O Cs O Cs O Gd Cs", "tags": "0111101110000010111110111110000101101110001000100110001101101110110101012112212111112221121122221122211112222121211112222211211211111122112222221111111111111111", "positions_angstrom": [[4.499, 5.243, 8.108], [2.165, 2.805, 9.668], [3.251, 4.98, 12.178], [9.71, 8.69, 12.367], [3.459, 7.954, 11.883], [5.368, 9.921, 7.937], [7.096, 4.526, 13.117], [1.002, 8.18, 10.612], [8.515, 6.521, 14.025], [0.792, 3.009, 8.758], [7.914, 2.068, 6.484], [8.447, 5.785, 8.617], [2.76, 0.124, 5.743], [0.438, 2.083, 5.973], [8.881, 6.527, 10.019], [2.792, 8.955, 5.33], [1.854, 5.738, 11.816], [10.358, 5.909, 10.266], [9.923, 5.795, 14.581], [6.265, 7.175, 13.372], [10.029, 4.3, 14.058], [0.823, 3.657, 5.589], [4.32, 8.574, 10.714], [6.104, 1.071, 9.913], [8.998, 8.138, 9.86], [9.027, 1.874, 12.092], [2.523, 2.239, 11.17], [3.788, 9.513, 8.131], [1.086, 4.467, 8.039], [6.609, 2.054, 5.479], [2.963, 7.455, 6.161], [4.938, 7.358, 9.781], [4.731, 3.863, 5.853], [4.231, 5.091, 10.82], [4.028, 6.017, 9.485], [4.02, 1.155, 5.325], [1.321, 6.577, 10.554], [0.53, 6.868, 13.988], [5.407, 9.585, 11.399], [8.201, 5.135, 7.16], [9.337, 1.757, 5.731], [6.716, 5.608, 6.591], [10.014, 10.504, 10.41], [8.079, 3.522, 7.188], [2.84, 0.066, 7.363], [6.01, 0.874, 8.353], [7.912, 6.254, 11.314], [5.057, 2.26, 6.011], [9.622, 5.495, 6.39], [10.153, 1.517, 11.043], [5.334, 0.711, 11.3], [3.342, 8.028, 7.638], [1.396, 0.926, 5.283], [5.08, 5.308, 6.578], [2.043, 10.13, 14.968], [7.378, 6.084, 12.893], [7.493, 1.018, 7.674], [3.796, 1.235, 11.166], [3.846, 5.536, 13.552], [1.676, 6.366, 6.178], [2.445, 6.365, 9.403], [0.084, 8.419, 13.719], [10.086, 2.636, 9.79], [4.261, 6.503, 5.78], [3.465, 9.518, 9.698], [1.16, 1.539, 11.677], [0.707, 5.04, 6.527], [10.075, 8.949, 10.797], [0.707, 1.94, 7.555], [2.944, 3.382, 12.245], [5.08, 1.998, 7.624], [6.075, 1.44, 12.497], [8.931, 4.567, 23.059], [5.488, 9.915, 20.97], [5.215, 0.922, 16.759], [3.68, 1.98, 24.164], [7.18, 1.981, 24.166], [2.146, 4.522, 20.968], [5.429, 5.93, 24.539], [4.471, 9.613, 16.849], [9.642, 8.852, 14.938], [3.742, 9.793, 18.643], [8.868, -0.044, 20.912], [9.559, 6.628, 17.985], [0.176, 8.704, 22.783], [8.932, 3.125, 24.588], [3.679, 8.703, 22.78], [0.371, 8.018, 17.804], [8.42, 7.288, 19.637], [3.683, 5.981, 22.58], [6.903, 10.261, 18.688], [10.19, 2.566, 19.965], [7.174, 8.702, 22.781], [8.924, 9.816, 23.066], [7.177, 5.983, 22.58], [8.925, 0.681, 24.538], [8.806, 4.658, 20.961], [0.252, 4.326, 20.608], [5.427, 9.819, 23.069], [7.184, 3.453, 22.772], [1.928, 3.122, 24.582], [0.22, 0.616, 20.352], [5.084, 1.811, 20.243], [7.198, 1.361, 17.062], [7.438, 2.195, 19.03], [0.18, 5.984, 22.579], [5.432, 4.569, 23.057], [5.428, 0.684, 24.545], [0.176, 7.226, 24.169], [5.75, 8.116, 16.968], [3.678, 7.227, 24.169], [8.149, 10.415, 16.217], [8.924, 8.371, 24.593], [5.493, 4.559, 20.907], [8.845, 3.468, 18.554], [3.732, 4.105, 18.441], [7.049, 5.747, 20.4], [0.178, 1.98, 24.163], [1.927, 5.927, 24.535], [3.682, 3.451, 22.77], [1.928, 0.681, 24.536], [0.176, 0.732, 22.579], [5.803, 7.087, 19.683], [6.906, 0.772, 20.458], [7.174, 7.227, 24.17], [7.694, 5.072, 18.495], [9.985, 9.601, 16.94], [1.927, 9.814, 23.064], [6.936, 8.291, 18.656], [3.823, 3.451, 20.162], [5.429, 9.567, 14.731], [8.299, 7.985, 17.134], [1.828, 9.938, 20.925], [2.978, 8.928, 15.656], [3.685, 0.732, 22.582], [1.927, 8.37, 24.592], [3.639, 0.305, 20.362], [-0.018, 4.946, 18.776], [7.175, 0.733, 22.582], [0.18, 3.452, 22.768], [5.425, 8.374, 24.598], [1.931, 4.566, 23.057], [8.928, 5.929, 24.537], [5.43, 3.127, 24.584], [0.924, 0.087, 16.016], [8.367, 2.91, 13.886], [1.609, 3.064, 16.497], [5.094, 1.231, 14.426], [10.208, 0.221, 18.527], [8.853, 2.682, 16.826], [2.959, 0.876, 14.596], [1.43, 9.334, 13.671], [7.388, 8.497, 15.1], [6.753, 2.358, 15.329], [5.466, 4.974, 16.418], [2.414, 1.864, 20.054], [6.955, 3.672, 10.316], [9.824, 5.807, 16.187], [4.116, 7.719, 13.842], [2.876, 7.153, 19.784]]}, "run_times": ["melt and quench of 2 cells with the learned potential PET-MAD, 64 runs (160 atoms): 2,176 to 5,678 s each on 4 vCPUs (AMD EPYC, Intel Xeon).", "r²SCAN relaxation in VASP, 126 runs (160 atoms): 1,190 to 7,216 s each on 16 vCPUs (AMD EPYC, Intel Xeon).", "HSE06 single point in VASP, 4 runs (160 atoms): 1,273 to 1,780 s each on 16 vCPUs (AMD EPYC, Intel Xeon)."]}